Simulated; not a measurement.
{"formula": "BaMgSe2", "space_group": "Pnma", "property": "orbital make-up of the electronic states", "method": {"name": "r²SCAN+rVV10, with Löwdin's projections of the states", "program": "our DFT code", "known_error": "In our tests on 61 crystals, our DFT code and VASP agreed within 0.05 eV on a centre and 1 point on a share nine times in ten, but another choice of orbitals often changes a share by 10 to 60% of itself, and typically moves a centre by 0.1 eV, or by 0.3 for an early metal's d and 0.7 for a metal's p."}, "notes": ["Our DFT code projects the states on free atoms' orbitals, made orthogonal by Löwdin's method, and our own script averages over energy, so counts and shares are approximate.", "A shell's centre is the mean energy of the middle 80% of its filled states, over all its element's atoms, and its marks are the means around their 10% and 90% points. Its count includes its share of the bonds, so a formally empty shell has one too.", "Energies are from the valence-band top, and states are counted down to −17 eV. A shell may have gaps between its marks, so its centre is a mean and needn't be a level. Weight in a distant band can pull a mark far out, and the centre too.", "The shares of the highest filled and the lowest empty state are means over any states that are degenerate with them. Those within 0.3 eV can differ, since a flatter band nearby can outweigh that state.", "The rest of the states lies in shells that aren't named, such as most elements' outer s, or in no orbital, as between the atoms. Most metals' empty p shells aren't projected on, so their neighbours' counts and shares take in part of that weight.", "The empty d shell of Ba is projected on for the shares, and not for the counts.", "The d shell of Ba is wide enough to take in part of the neighbours' states, so its weight in the filled states can be too high.", "These states are calculated without spin–orbit coupling, which would split Ba 5p and Se 4p.", "The remaining notes are on the crystal's structure and ground state.", "The gap in r²SCAN+rVV10 is typically 20 to 30% too narrow, by our tests."], "structure": {"cell": {"a": 7.407, "b": 4.364, "c": 13.894}, "sites": [["Ba", "4c", 0.1197, 0.25, 0.1394], ["Mg", "4c", 0.4067, 0.25, 0.8904], ["Se", "4c", 0.1307, 0.25, 0.7527], ["Se", "4c", 0.2111, 0.25, 0.4756]], "relaxed_in": "r²SCAN+rVV10", "starting_structure": "a calculated one from the Alexandria database"}, "values": {"filled_shells": {"Ba 5p": {"electrons_per_atom": 6.0, "centre_eV": -12.49, "lower_mark_eV": -13.2, "upper_mark_eV": -11.4}, "Se 4p": {"electrons_per_atom": 5.4, "centre_eV": -1.84, "lower_mark_eV": -3.4, "upper_mark_eV": -0.7}}, "shares_within_0.3_eV_of_the_valence_band_top_percent": {"Se 4p": 90, "Ba 5d": 6, "the rest": 3}, "shares_within_0.3_eV_of_the_conduction_band_bottom_percent": {"Ba 5d": 84, "Se 4p": 3, "the rest": 13}, "shares_of_the_highest_filled_state_percent": {"Se 4p": 93, "Ba 5d": 4, "the rest": 3}, "shares_of_the_lowest_empty_state_percent": {"Ba 5d": 87, "Se 4p": 1, "the rest": 12}}, "ground_state": {"method": "r²SCAN+rVV10", "program": "our DFT code", "energy_above_hull_meV_per_atom": 24, "magnetic_order": "none"}, "notes_on_the_results": {"notes": ["The highest energy at which Ba 5p holds most of the states is −12.09 eV, with no empty range between that and the next filled states."]}, "run_times": {"this_property": ["Our DFT code, r²SCAN+rVV10 single point with density of states, 2 runs (16 atoms, 72 k-points, 416-point k-mesh for the density of states): 28 to 48 s each on 16 vCPUs (AMD EPYC).", "Of these, the runs added for the analysis of the shells (methods run: r²SCAN+rVV10) used 7.5 vCPU-minutes.", "Of these, the runs added for the analysis of the band edges (methods run: r²SCAN+rVV10) used 13 vCPU-minutes.", "A calculation may also rest on runs that weren't added for it."]}}